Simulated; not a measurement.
{"formula": "NiCr2S4", "space_group": "C2/m", "property": "altermagnetism and spin splitting", "method": {"name": "r²SCAN", "program": "dft", "known_error": "Its classing of a given order agreed with a second analysis for all 137 antiferromagnets in our tests, so it is as sure as the calculated order and structure."}, "notes": ["In the calculated order, spins are opposed in all of the Cr–Ni pairs at 2.92 Å and in all of the Cr–Cr pairs at 3.22 Å. The real crystal's pattern can be another.", "The remaining notes are on the crystal's structure and ground state.", "A real form can lie above another if it is made at high pressure or temperature. DFT can also misrank two forms, as r²SCAN puts rutile above anatase, and hcp Co above bcc.", "r²SCAN's large moments can open a gap in a chalcogenide or pnictide of Fe, Co or Ni that is really a metal, as FeSe is, though a real gap may also be over twice as wide.", "r²SCAN can choose the wrong magnetic order, or give one to a crystal that really has none."], "caution": "The crystal's structure or ground state is in some doubt; see the notes after the results.", "values": {"is_altermagnet": false, "largest_spin_moment_within_a_sphere_μB": 2.62}, "measured": ["Measured: ordered moment 2 μB (monoclinic, for Cr, neutron diffraction).", "Measured: ordered moment 1.57 μB (for Cr, 1.8 K, powder neutron diffraction)."], "structure": {"cell": {"a": 12.469, "b": 3.445, "c": 5.898, "beta": 117}, "sites": [["Ni", "2a", 0, 0, 0], ["Cr", "4i", 0.262, 0, 0.2818], ["S", "4i", 0.1208, 0, 0.4474], ["S", "4i", 0.3656, 0, 0.0214]], "relaxed_in": "r²SCAN", "starting_structure": "a calculated one from the Materials Project"}, "ground_state": {"method": "r²SCAN", "program": "dft", "energy_above_hull_meV_per_atom": 10, "magnetic_order": "antiferromagnetic"}, "notes_on_the_results": {"notes": ["It isn't an altermagnet, since a translation takes one spin's atoms to the other's, which makes the two spins' bands the same at every k-point. None of the orders that were searched is one.", "The remaining notes are on the crystal's structure and ground state.", "The crystal lies 10 meV per atom above another structure of this formula, one from our own calculations in space group I4_1md.", "Against the structure on which the magnetic orders were first compared, the lowest one's relaxation strains the crystal by up to 1.7% and shifts atoms by up to 0.06 Å."]}}